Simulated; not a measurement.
{"title": "F* + H* → HF(g), at an adatom and the nearest rest atom (Si–F and Ge–H) on Si(111)-2×2 with adatoms", "sort": "recombinative desorption", "process": "epitaxy on Si from the vapour, or its doping, pretreatment or contamination", "equation": "F* + H* → HF(g)", "surface": "Si(111)-2×2 with adatoms: one adatom over a second-layer atom (the T4 site) and one rest atom in each 2×2 unit, as a model of the clean face's larger reconstruction. It is clean but for the reacting site. The site is an adatom and the nearest rest atom (Si and Ge), of which the first bears F and the second H. In the equation, * marks a group on the surface.", "series": [{"series": "recombinative desorption, as the reaction changes (crystal: Si; face: (111)-2×2 with adatoms; cover of the other sites: none; site: an adatom and the nearest rest atom; site's atoms: Si and Ge)", "what_changes": "the reaction", "here": "F* + H* → HF(g), at an adatom and the nearest rest atom (Si–F and Ge–H)"}, {"series": "recombinative desorption, as the face changes (reaction: F* + H* → HF(g); crystal: Si; cover of the other sites: none; site's atoms: Si and Ge)", "what_changes": "the face", "here": "(111)-2×2 with adatoms, at an adatom and the nearest rest atom (Si–F and Ge–H)"}, {"series": "recombinative desorption, as the site's atoms change (reaction: F* + H* → HF(g); crystal: Si; face: (111)-2×2 with adatoms; cover of the other sites: none; site: an adatom and the nearest rest atom)", "what_changes": "the site's atoms", "here": "at an adatom and the nearest rest atom (Si–F and Ge–H)"}], "method": {"slab": "The slab has 8 atomic layers, and was built at the bulk's r²SCAN+rVV10 lattice constants. Its lowest two layers are held, as is the underside's ending of H. The top's reconstruction and cover were chosen, and weren't tested against others. For this record DFT relaxed all but the 36 held atoms of the slab's 113 (GeSi₉₈H₁₃F), in a periodic cell of 13.31 by 13.31 Å at 60° (1.54 nm²) that is 27.5 Å high.", "dft": "Plane-wave PAW DFT in our DFT code, with a cutoff of 570 eV (around which the plane waves fade out), a 2×2 mesh of k-points shifted from Γ by 0.5 and 0.5 of a step, Gaussian smearing of 0.02 eV and a dipole correction. Each gas is one molecule in a box, at the same cutoff. Structures were converged on r²SCAN+rVV10's own forces, to 0.03 eV/Å unless a doubt says otherwise, by our optimiser, in which a learned potential only chooses the next point. Each energy is then a single point with a search for lower electronic states, magnetic ones included. The values in HSE06-D3(BJ), rev-vdW-DF2 and RPBE are such single points on r²SCAN+rVV10's structures, and not those methods' own minima or saddles. RPBE has no dispersion term, so can put a state that dispersion binds, as it does a large adsorbed molecule, far too high.", "search": "Paths were searched with the potential PET-MAD (PET-MAD-S 1.6, learned from r²SCAN without spin), with D3(BJ) added. From 2 choices of reacting atoms it relaxed 95 poses with the bonds half made, tried to climb from 4 of them to saddles, and drove the bonds from 10 other starts, and found 14 paths, repeats included. One of the lowest paths was then tried in DFT. Each saddle has a negative curvature in DFT, and was followed down on both sides. A lower path, or another reaction altogether, may exist.", "zero_point_terms": "They are harmonic, from the vibrations of 11 atoms at and around the reacting bonds, with all the others held. Each is for r²SCAN+rVV10's own states, and needn't suit a method whose value is between others."}, "known_errors": ["This sort of step missed our check against measurements. Against 6 measured barriers to the desorption of H₂ from Si, Ge and diamond, and of HCl and HBr from Ge, with zero-point terms added and the lowest of our mechanisms for each, r²SCAN+rVV10 was off by 0.33 eV on average (15% of their mean size), and too high in 4. On the same structures the error was 0.34 eV (15%) in HSE06-D3(BJ), 0.43 eV (19%) in rev-vdW-DF2, 0.49 eV (21%) in RPBE. Of 8 differences over 0.3 eV between those cases, r²SCAN+rVV10 had the right sign in 8, and was off by 0.63 eV (39%) on average. Most of the references rest on desorption peaks with an assumed prefactor, and are uncertain by about 15%. The largest misses, on diamond, are each for one mechanism. ", "In 94 random steps of this kind, a second search with two to four times the tries found a path more than 0.1 eV lower, or one with no barrier, in 6, where barriers averaged 1.0 eV. Six slower ones hadn't ended, and neither search can find a mechanism that wasn't among its routes.", "On our structures, mostly of non-metals, VASP's single points repeated 133 of r²SCAN+rVV10's barriers to 0.008 eV on average (1% of their mean size), and 159 reaction energies to 0.012 eV (1%). A finer k-mesh moved such values by under 0.01 eV on average (under 1%), and by 0.17 eV at most.", "Energies are electronic ones, extrapolated to no smearing, with no zero-point, thermal or entropy terms and no spin–orbit coupling. They hold for this slab and coverage, and the slab's size wasn't varied for this case."], "reacting_bonds": {"site_and_mechanism": "the two groups join and leave", "bonds_to_form": ["F112–H113"], "bonds_to_break": ["Ge3–H113"], "bonds_free_to_break_or_stay": ["Si110–F112"]}, "outcome": "One saddle was found on the path.", "values": [{"quantity": "barrier", "definition": "The energy of the saddle less that of the surface before the step.", "eV": {"r²SCAN+rVV10": 2.53, "HSE06-D3(BJ)": 2.6, "rev-vdW-DF2": 2.21, "RPBE": 2.33}, "agreement": "The slab's 3 methods with dispersion span 0.39 eV, or 15% of r²SCAN+rVV10's value.", "zero_point_term_to_add_eV": {"r²SCAN+rVV10": -0.11}}, {"quantity": "reverse barrier", "definition": "The energy of the saddle less that of the path's end.", "eV": {"r²SCAN+rVV10": 0.37, "HSE06-D3(BJ)": 0.47, "rev-vdW-DF2": 0.35, "RPBE": 0.5}, "agreement": "The slab's 3 methods with dispersion span 0.12 eV, or 32% of r²SCAN+rVV10's value.", "zero_point_term_to_add_eV": {"r²SCAN+rVV10": -0.11}}, {"quantity": "reaction energy", "definition": "The energy of the products apart less that of the surface before the step. It's negative where the step releases energy. The surface after is the lowest of 2 relaxed forms.", "eV": {"r²SCAN+rVV10": 2.51, "HSE06-D3(BJ)": 2.46, "rev-vdW-DF2": 2.17, "RPBE": 1.98}, "agreement": "The slab's 3 methods with dispersion agree on the sign, and span 0.34 eV, or 14% of r²SCAN+rVV10's value. RPBE, without dispersion, has the same sign as r²SCAN+rVV10.", "zero_point_term_to_add_eV": {"r²SCAN+rVV10": -0.04}}, {"quantity": "reaction energy before anything leaves", "definition": "The energy of the path's end less that of the surface before the step.", "eV": {"r²SCAN+rVV10": 2.16, "HSE06-D3(BJ)": 2.13, "rev-vdW-DF2": 1.86, "RPBE": 1.83}, "agreement": "The slab's 3 methods with dispersion agree on the sign, and span 0.30 eV, or 14% of r²SCAN+rVV10's value. RPBE, without dispersion, has the same sign as r²SCAN+rVV10.", "zero_point_term_to_add_eV": {"r²SCAN+rVV10": 0.0}}, {"quantity": "desorption energy of what leaves", "definition": "The energy of the products apart less that of the path's end. It includes the surface's relaxation afterwards, and no barrier to it was searched for.", "eV": {"r²SCAN+rVV10": 0.35, "HSE06-D3(BJ)": 0.34, "rev-vdW-DF2": 0.3, "RPBE": 0.14}, "agreement": "The slab's 3 methods with dispersion agree on the sign, and span 0.05 eV, or 14% of r²SCAN+rVV10's value. RPBE, without dispersion, has the same sign as r²SCAN+rVV10.", "zero_point_term_to_add_eV": {"r²SCAN+rVV10": -0.05}}], "rate_constants": {"about": "log₁₀ of rates in s⁻¹ over one saddle at one site, by harmonic transition-state theory. Each takes its method's energies, and r²SCAN+rVV10's quantum vibrations of the atoms that the zero-point terms cover, with those under 50 cm⁻¹ raised to that. The spread is that of the methods with dispersion. It isn't the whole error, since tunnelling, other paths, anharmonic motion and the other atoms' entropy are left out. None is given where a barrier is too low for the theory, or from a molecule that the method binds by under 3kT. They haven't been checked against measurements, and aren't rates of growth or etching.", "tables": [{"of": "From the surface before the step over the saddle.", "rates": [{"celsius": 400, "log10_per_second": {"r²SCAN+rVV10": -5.0, "HSE06-D3(BJ)": -5.5, "rev-vdW-DF2": -2.6, "RPBE": -3.5}, "spread_in_decades": 2.9}, {"celsius": 600, "log10_per_second": {"r²SCAN+rVV10": -0.8, "HSE06-D3(BJ)": -1.2, "rev-vdW-DF2": 1.1, "RPBE": 0.4}, "spread_in_decades": 2.3}, {"celsius": 800, "log10_per_second": {"r²SCAN+rVV10": 1.9, "HSE06-D3(BJ)": 1.6, "rev-vdW-DF2": 3.4, "RPBE": 2.8}, "spread_in_decades": 1.8}, {"celsius": 1000, "log10_per_second": {"r²SCAN+rVV10": 3.7, "HSE06-D3(BJ)": 3.5, "rev-vdW-DF2": 5.0, "RPBE": 4.5}, "spread_in_decades": 1.5}]}, {"of": "Backwards from the path's end over the saddle. The molecule can desorb instead, so this doesn't rank gases by how readily they react.", "rates": [{"celsius": 400, "log10_per_second": {"r²SCAN+rVV10": 9.6, "HSE06-D3(BJ)": 8.9, "rev-vdW-DF2": 9.8, "RPBE": null}, "spread_in_decades": 0.9}, {"celsius": 600, "log10_per_second": {"r²SCAN+rVV10": 10.1, "HSE06-D3(BJ)": 9.5, "rev-vdW-DF2": 10.2, "RPBE": null}, "spread_in_decades": 0.7}, {"celsius": 800, "log10_per_second": {"r²SCAN+rVV10": 10.3, "HSE06-D3(BJ)": 9.9, "rev-vdW-DF2": null, "RPBE": null}}]}]}, "notes": ["HSE06-D3(BJ)'s values are less sure, since the program warned of the saddle (dispersion reference change)."], "states": {"about": "All of these are r²SCAN+rVV10's, unless a key names another method. An atom's number is its place in the cell, and a bonded neighbour is any atom within about 1.3 times the sum of the covalent radii, which at a saddle can be a mere contact. Energies count from the surface before the step, with any arriving gas far away. An imaginary wavenumber is from DFT's curvature along a direction that the optimiser's model gave, so its size is a lower limit. Stiff vibrations are the harmonic ones above 1300 cm⁻¹, of the atoms around the reacting bonds alone. Bader's charges are left out where their basins were doubtful, and on a slab with covalent bonds between like atoms, where their signs can mislead. Löwdin's are on another scale, and are too positive by the electrons that their orbitals miss, as their mean shows. A slab's gap and edges are those of the whole thin slab at its k-points, surface states and underside included, so they aren't the material's own. Those points omit Γ, so they can overstate even the slab's gap, and serve only to compare states. Where a molecule has no bound empty level, its LUMO is a state of its box. The dipole is the whole cell's, and is positive where its positive end is on top.", "in_order": [{"state": "the surface before the step", "is": "a minimum", "energy_eV": 0.0, "lengths_Å": {"F112–H113": 4.63, "Ge3–H113": 1.54, "Si110–F112": 1.6}, "stiff_vibrations_per_cm": [2065], "bonded_neighbours_Å": {"Ge3": "H113 1.54, Si15 2.37, Si17 2.37, Si14 2.37", "Si110": "F112 1.60, Si4 2.45, Si2 2.45, Si6 2.45, Si16 2.63", "F112": "Si110 1.60", "H113": "Ge3 1.54"}, "loewdin_charges_e": {"Ge3": 0.03, "Si110": 0.73, "F112": -0.46, "H113": -0.01, "mean of all atoms": 0.04}, "gap_eV": {"r²SCAN+rVV10": 0.73, "HSE06-D3(BJ)": 1.04}, "band_edges_from_the_vacuum_eV": {"r²SCAN+rVV10": {"highest_filled": -5.2, "lowest_empty": -4.47}, "HSE06-D3(BJ)": {"highest_filled": -5.34, "lowest_empty": -4.31}}, "dipole_e_Å": -0.3}, {"state": "the path's start", "is": "a minimum", "energy_eV": 0.0, "lengths_Å": {"F112–H113": 4.63, "Ge3–H113": 1.54, "Si110–F112": 1.6}}, {"state": "the saddle", "is": "a saddle", "energy_eV": 2.53, "lengths_Å": {"F112–H113": 1.15, "Ge3–H113": 1.88, "Si110–F112": 2.03}, "angles_deg": {"Ge3–H113–F112": 158, "Si110–F112–H113": 119}, "imaginary_wavenumber_per_cm": 695, "bonded_neighbours_Å": {"Ge3": "H113 1.88, Si17 2.39, Si14 2.39, Si15 2.40", "Si110": "F112 2.03, Si2 2.41, Si6 2.42, Si16 2.53, Si4 2.81", "F112": "H113 1.15, Si110 2.03", "H113": "F112 1.15, Ge3 1.88"}, "loewdin_charges_e": {"Ge3": -0.22, "Si110": 0.38, "F112": -0.42, "H113": 0.3, "mean of all atoms": 0.04}, "gap_eV": {"r²SCAN+rVV10": 0.77, "HSE06-D3(BJ)": 1.08}, "dipole_e_Å": -0.25}, {"state": "the path's end", "is": "a minimum", "energy_eV": 2.16, "lengths_Å": {"F112–H113": 0.95, "Ge3–H113": 2.3, "Si110–F112": 3.1}, "stiff_vibrations_per_cm": [3436], "bonded_neighbours_Å": {"Ge3": "Si15 2.40, Si14 2.41, Si17 2.41", "Si110": "Si16 2.42, Si2 2.46, Si6 2.46, Si4 2.48", "F112": "H113 0.95", "H113": "F112 0.95"}, "loewdin_charges_e": {"Ge3": -0.27, "Si110": 0.21, "F112": -0.47, "H113": 0.44, "mean of all atoms": 0.04}, "gap_eV": {"r²SCAN+rVV10": 0.8, "HSE06-D3(BJ)": 1.12}, "dipole_e_Å": -0.44}, {"state": "the surface after the step", "is": "a minimum", "bonded_neighbours_Å": {"Ge3": "Si14 2.42, Si15 2.42, Si17 2.42", "Si110": "Si16 2.40, Si4 2.47, Si2 2.47, Si6 2.47"}, "loewdin_charges_e": {"Ge3": -0.21, "Si110": 0.15, "mean of all atoms": 0.04}, "gap_eV": {"r²SCAN+rVV10": 0.8, "HSE06-D3(BJ)": 1.12}, "band_edges_from_the_vacuum_eV": {"r²SCAN+rVV10": {"highest_filled": -5.1, "lowest_empty": -4.3}, "HSE06-D3(BJ)": {"highest_filled": -5.23, "lowest_empty": -4.1}}, "dipole_e_Å": -0.21}, {"state": "the leaving gas", "is": "a molecule of HF", "lengths_Å": {"F112–H113": 0.92}, "stiff_vibrations_per_cm": [4092], "bonded_neighbours_Å": {"F112": "H113 0.92", "H113": "F112 0.92"}, "loewdin_charges_e": {"F112": -0.46, "H113": 0.53, "mean of all atoms": 0.04}, "homo_lumo_gap_eV": {"r²SCAN+rVV10": 9.74, "HSE06-D3(BJ)": 10.74}}]}, "structures": {"about": "Positions in Å of the reacting groups and the atoms that hold them, with the vacuum along +z. The slab is periodic in its plane, so two bonded atoms may be printed a cell apart. The minima and saddles are r²SCAN+rVV10's.", "the path's start": "Si2 9.01 0.16 17.66; Ge3 5.55 1.92 17.79; Si4 12.01 1.92 17.65; Si6 9.01 3.69 17.66; Si14 6.70 -0.01 17.03; Si15 3.31 1.92 17.01; Si16 9.99 1.92 16.42; Si17 6.70 3.85 17.03; Si110 10.00 1.92 19.04; F112 9.97 1.93 20.64; H113 5.53 1.92 19.33", "the saddle": "Si2 8.92 0.08 17.54; Ge3 5.63 1.92 18.07; Si4 12.03 1.92 17.66; Si6 8.92 3.77 17.54; Si14 6.62 0.04 16.96; Si15 3.42 1.92 17.11; Si16 10.01 1.93 16.48; Si17 6.61 3.80 16.96; Si110 9.55 1.92 18.97; F112 7.84 1.92 20.07; H113 6.84 1.92 19.52", "the path's end": "Si2 8.94 0.10 17.57; Ge3 5.54 1.92 18.19; Si4 12.08 1.92 17.58; Si6 8.94 3.75 17.57; Si14 6.60 0.09 17.04; Si15 3.42 1.93 17.06; Si16 9.99 1.93 16.45; Si17 6.60 3.75 17.04; Si110 9.95 1.92 18.86; F112 7.49 1.93 20.74; H113 6.75 1.92 20.15"}, "run_times": ["relaxations with the learned potential PET-MAD and D3(BJ) (113 atoms): 48 s on 8 vCPUs (AMD EPYC).", "search for the step's paths with the learned potential PET-MAD and D3(BJ) (113 atoms): 609 s on 16 vCPUs (AMD EPYC).", "r²SCAN+rVV10 relaxation in our DFT code, with the learned potential PET-MAD choosing the steps, 3 runs (111 to 113 atoms): 79 to 196 s each on 16 vCPUs (AMD EPYC, Intel Xeon).", "r²SCAN+rVV10 single point in our DFT code, with a search for lower electronic states, 7 runs (111 to 113 atoms): 160 to 659 s each on 16 vCPUs (AMD EPYC, Intel Xeon).", "r²SCAN+rVV10 search for saddles and their ends in our DFT code, with the learned potential PET-MAD choosing the steps (113 atoms): 1,849 s on 16 vCPUs (Intel Xeon).", "r²SCAN+rVV10 relaxation of a molecule in our DFT code, with the learned potential PET-MAD choosing the steps (2 atoms): 46 s on 8 vCPUs (Intel Xeon).", "r²SCAN+rVV10 single point of a molecule in our DFT code, with a search for lower electronic states (2 atoms): 19 s on 8 vCPUs (AMD EPYC 9755).", "rev-vdW-DF2 single point of a molecule in our DFT code, with a search for lower electronic states (2 atoms): 19 s on 8 vCPUs (Intel Xeon).", "RPBE single point of a molecule in our DFT code, with a search for lower electronic states (2 atoms): 10 s on 8 vCPUs (Intel Xeon).", "HSE06-D3(BJ) single point of a molecule in our DFT code, with a search for lower electronic states (2 atoms): 21 s on 8 vCPUs (Intel Xeon).", "rev-vdW-DF2 single point in our DFT code, with a search for lower electronic states (113 atoms): 264 s on 16 vCPUs (Intel Xeon).", "RPBE single point in our DFT code, with a search for lower electronic states (113 atoms): 325 s on 16 vCPUs (Intel Xeon).", "HSE06-D3(BJ) single point in our DFT code, with a search for lower electronic states (113 atoms): 1,572 s on 16 vCPUs (Intel Xeon).", "rev-vdW-DF2 single points on 3 structures in our DFT code, with a search for lower electronic states (113 atoms): 764 s on 16 vCPUs (AMD EPYC 9755).", "RPBE single points on 3 structures in our DFT code, with a search for lower electronic states (113 atoms): 422 s on 16 vCPUs (Intel Xeon).", "HSE06-D3(BJ) single points on 3 structures in our DFT code, with a search for lower electronic states (113 atoms): 3,005 s on 16 vCPUs (Intel Xeon).", "r²SCAN+rVV10 force constants by finite differences in our DFT code, 4 runs (111 to 113 atoms): 800 to 3,088 s each on 16 vCPUs (AMD EPYC, Intel Xeon).", "r²SCAN+rVV10 force constants by finite differences in our DFT code (2 atoms): 72 s on 8 vCPUs (AMD EPYC 9755)."]}